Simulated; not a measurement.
{"formula": "RbTl2UCl6", "space_group": "R3", "property": "effective masses", "method": {"name": "r²SCAN+U without spin–orbit coupling or phonons, as the bare bands' conductivity masses, averaged over each edge's carriers at 300 K", "program": "The DFT code and BoltzTraP2 26.3.1"}, "notes": ["A carrier's mass is the harmonic mean over directions.", "The distance to the next band is the least at one k-point, among the states within 0.1 eV of the edge.", "A density-of-states mass is that of one band with both spins which would hold as many carriers.", "The moments are held in their order, which a real crystal may have lost at 300 K. Another order, even of nearly the same energy, can halve or double a heavy mass.", "Values are capped at 50 mₑ. A heavier mass is only rough, and the interpolation's noise can make it far too light.", "These masses can depend strongly on the U, and with the same U two codes differed by a quarter in one of our tests. Real carriers in such a crystal may hop as small polarons, which are left out.", "In reality an actinide's 5f bands are much changed by spin–orbit coupling and by correlation, which are left out, so the figures for any edge that is made of them are only a rough guide.", "Coordinates of k are in the reciprocal axes of the conventional cell.", "The remaining notes are on the crystal's structure and ground state.", "The ground state's moments on uranium are the spins alone, without the orbital moments that spin–orbit coupling brings. The real moments on uranium, and their order, may be quite different, or they may vanish.", "In our tests on UO₂, CeO₂ and CeF₃, the gap in r²SCAN+U was about 1 to 3 eV too narrow (against the measured gaps in Chen and Kaltsoyannis, J. Phys. Chem. C 126, 11426, 2022; Lukens et al., Chemical Science, 2023; and Itoh et al., Journal of Luminescence, 2009).", "With spin–orbit coupling a gap in r²SCAN+U is usually too narrow, so it needn't be nearer the real one than the gap without.", "r²SCAN+U can choose the wrong magnetic order, or give one to a crystal that really has none."], "caution": "Some of these results are doubtful; see the notes after them.", "structure": {"cell": {"a": 7.968, "c": 19.894}, "sites": [["Rb", "3a", 0, 0, 0], ["Tl", "3a", 0, 0, 0.212], ["Tl", "3a", 0, 0, 0.7219], ["U", "3a", 0, 0, 0.5104], ["Cl", "9b", 0.0047, 0.7348, 0.6006], ["Cl", "9b", 0.0614, 0.3439, 0.1068]], "relaxed_in": "r²SCAN+U (U = 1 eV on uranium)", "starting_structure": "a calculated one from the Alexandria database"}, "values": {"electron_mass_mₑ": 1.5, "electron_masses_by_direction_mₑ": {"in the ab plane": 1.7, "along c": 1.1}, "electron_density_of_states_mass_mₑ": 2.6, "effective_density_of_conduction_states_at_300_K_per_cm3": 1.1e+20, "conduction_bottom_at": "zone-boundary point k = (0, 0.5, 1)", "distance_to_the_next_conduction_band_of_its_spin_eV": 0.14, "distance_to_the_conduction_bottom_of_the_other_spin_eV": 0.04, "hole_mass_mₑ": "over 50", "hole_masses_by_direction_mₑ": {"in the ab plane": "over 50", "along c": "over 50"}, "hole_density_of_states_mass_mₑ": 23, "effective_density_of_valence_states_at_300_K_per_cm3": 2.8e+21, "valence_top_at": "Γ", "distance_to_the_next_valence_band_of_its_spin_eV": 0.0, "distance_to_the_valence_top_of_the_other_spin_eV": 2.56}, "ground_state": {"method": "r²SCAN+U", "program": "dft", "energy_above_hull_meV_per_atom": 42, "magnetic_order": "ferromagnetic", "kind_of_order_is_decided_in_this_method": false}, "notes_on_the_results": {"notes": ["Holes, whose edge lies at Γ: 230 mₑ in the ab plane and 490 along c, with a harmonic mean of 280. Their density-of-states mass, that of one band with both spins which would hold as many carriers as all their valleys do, is 23.2 mₑ. At the edge's own wavevector, the next band of its spin lies 0.02 eV lower. Among the states within 0.1 eV of the edge, that vertical distance falls to zero. The other spin's edge lies about 2.56 eV lower.", "The remaining notes are on the crystal's structure and ground state.", "The magnetic order is undecided, since the lowest states are too close to rank with confidence. The spins lie 8.0 Å or more apart and hardly couple, so they would be paramagnetic at all but the lowest temperatures."], "on_the_method": {"known_error": "We have no test on magnets or on bands as narrow as its holes', whose masses depend strongly on the functional and the U, and whose real carriers often hop as small polarons."}}, "run_times": {"this_property": ["r²SCAN+U single point with band energies, 5 runs (10 atoms, 128 k-points, spin-polarised): from 39 s (bands at 30 k-points) to 2.9 min (bands at 320 k-points) on 16 vCPUs (Intel Xeon), summing to 9.8 min.", "BoltzTraP2, band interpolation and Boltzmann transport (10 atoms, 11 bands, 478 irreducible k-points): 6 s on 4 vCPUs (AMD EPYC).", "Together these used 2.6 vCPU-hours."]}}